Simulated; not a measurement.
{"formula": "BaCuSn2", "space_group": "Cmcm", "property": "phonon-limited electrical resistivity", "method": {"name": "Harmonic phonons and their coupling to the electrons by linear response in PBEsol, with spin–orbit coupling, and then the Boltzmann equation, whose result our own script scales to the converged plasma energy", "program": "dft", "known_error": "In our tests on 16 heavy metals it gave 0.6 to 1.3 times the measured resistivities, and typically 0.85 times."}, "notes": ["The mesh of phonons stands for a supercell 12 Å wide. The electrons' smearing of 0.4 eV, with which the phonons were calculated, can hide a weak charge-density wave. For the sums over the Fermi surface, the phonons and their coupling were interpolated onto a much denser mesh.", "The resistivity that is given without an axis is the inverse of the conductivity's mean over directions, the mean free path is a mean too, and the plasma energy a root mean square.", "In our tests on 19 superconductors, which were without spin–orbit coupling, λ in PBEsol missed the value inferred from experiment by a factor of 1.4 on average.", "It's in PBEsol since we don't run r²SCAN's linear response with spin–orbit coupling."], "caution": "Some of these results are doubtful; see the notes after them.", "values": {"resistivity_300K_microohm_cm": 37, "resistivity_by_axis_300K_microohm_cm": {"a": 34, "b": 82, "c": 26}, "resistivity_rise_300K_percent_per_K": 0.34, "resistivity_77K_microohm_cm": 8.2, "resistivity_of_8nm_wire_along_best_of_three_axes_300K_microohm_cm": 47, "current_weighted_mean_free_path_300K_nm": 6.4, "drude_lifetime_300K_fs": 8.8, "electronic_thermal_conductivity_by_wiedemann_franz_300K_W_per_m_K": 20, "plasma_energy_eV": 3.8, "plasma_energy_by_axis_eV": {"a": 4.2, "b": 2.5, "c": 4.5}, "root_mean_square_fermi_speed_1e6_m_per_s": 0.6, "states_of_both_spins_at_fermi_level_per_eV_per_atom": 0.41, "electron_phonon_coupling_lambda": 0.48, "transport_electron_phonon_coupling": 0.49, "phonon_energy_below_which_half_of_the_transport_coupling_lies_meV": 8.5, "phonon_energy_below_which_half_of_the_resistivity_at_77K_lies_meV": 7.7}, "structure": {"cell": {"a": 4.832, "b": 19.423, "c": 4.672}, "sites": [["Ba", "4c", 0, 0.109, 0.25], ["Cu", "4c", 0, 0.3204, 0.25], ["Sn", "4c", 0, 0.4568, 0.25], ["Sn", "4c", 0, 0.7491, 0.25]], "relaxed_in": "r²SCAN", "starting_structure": "a calculated one from the Materials Project"}, "ground_state": {"method": "r²SCAN", "program": "dft", "energy_above_hull_meV_per_atom": 25, "magnetic_order": "none"}, "notes_on_the_results": {"notes": ["The values aren't for the structure given, but for the one to which it relaxes again in PBEsol without spin–orbit coupling, where its volume is 4.0% smaller.", "The density of states is averaged over much less than 0.1 eV, and a mean over that range differs from it.", "In μΩ cm, the resistivity is 1207 times the transport coupling, λ_tr, over the square of the plasma energy in eV, times 0.99 for how fully 300 K excites the phonons, and times 0.96 for the rest: the current favours the states that scatter least, and the bands change within kT of the Fermi level. The rise with temperature and the value at 77 K are by Ziman's formula, which at 77 K lay 10 to 80% above the full Boltzmann equation in our tests.", "The wire is a square one along c, the best of three directions at right angles, whose walls scatter every electron diffusely. Wires in other directions may differ: in our two tests on cubic metals, they gave up to 7% more in NiAl, and about twice as much in ReO₃.", "The mean free path isn't scaled to the converged plasma energy, and its convergence with the mesh for the Fermi surface wasn't checked. With an eighth of the points on the mesh for the Fermi surface, the resistivity comes out within 1%, and the wire's differs by under 1%. The full mesh's density of states is within 3% of the converged one. The phonons' own mesh wasn't refined. The phonons were calculated directly at none of the wavevectors that would double the primitive cell, so an instability there could be missed."]}, "run_times": {"this_property": ["PBEsol single point, 2 runs (8 atoms): 6 s (48 k-points) and 18 s (448 k-points) on 4 vCPUs (AMD EPYC).", "PBEsol relaxation (8 atoms, 160 k-points, 6 steps): 20 s on 4 vCPUs (AMD EPYC).", "PBEsol+SOC DFPT electron–phonon coupling with its ground state, Boltzmann resistivity and Eliashberg equations (8 atoms, 243 k-points, 9-point q-mesh, 4,608-point fine k- and q-mesh): 73 min on 60 vCPUs (Intel Xeon).", "Together these used 73 vCPU-hours."]}}